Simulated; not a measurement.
{"formula": "LiCoInF6", "space_group": "P4_2nm", "property": "a calculation that gave no result", "of": {"calculation": "magnetocrystalline anisotropy", "settings": {"functional": "r2SCAN", "self-consistent": false}}, "method": {"name": "magnetocrystalline anisotropy, for the crystal as relaxed in r²SCAN+U (U = 2.3 eV on Co)", "program": "dft"}, "notes": ["The remaining notes are on the crystal's structure and ground state.", "In our tests on five chlorides and bromides, the gap in r²SCAN with a U was up to 1.5 eV too narrow. We have tested no fluoride, whose gap may be several eV too narrow.", "r²SCAN+U can choose the wrong magnetic order, or give one to a crystal that really has none."], "caution": "The crystal's structure or ground state is in some doubt; see the notes after the results.", "structure": {"cell": {"a": 4.759, "c": 9.519}, "sites": [["Li", "2a", 0, 0, 0], ["Co", "2a", 0, 0, 0.331], ["In", "2a", 0, 0, 0.6648], ["F", "4c", 0.1915, 0.1915, 0.1639], ["F", "4c", 0.1982, 0.1982, 0.4961], ["F", "4c", 0.1993, 0.1993, 0.8325]], "relaxed_in": "r²SCAN+U (U = 2.3 eV on Co)", "starting_structure": "a calculated one from the Alexandria database"}, "ground_state": {"method": "r²SCAN+U", "program": "dft", "energy_above_hull_meV_per_atom": 7, "magnetic_order": "antiferromagnetic", "kind_of_order_is_decided_in_this_method": false}, "notes_on_the_results": {"notes": ["The anisotropy is not settled, since the spins' response to spin–orbit coupling comes out unstable. An unstable response may be the method's fault, or the calculated collinear order may be no minimum.", "The remaining notes are on the crystal's structure and ground state.", "The magnetic order is undecided, since the lowest states are too close to rank with confidence.", "The gap depends on the order: in r²SCAN+U and on the same k-points, another state, with a net moment of 3.0 μB per formula unit, has a gap that is 0.10 eV narrower."]}, "run_times": {"this_calculation": ["r²SCAN single point with force-theorem magnetic anisotropy, stopped by an error, 3 runs (36 atoms, 45 k-points, spin-polarised): 77 s to 3.4 min each on 16 vCPUs, summing to 7.7 min."]}}